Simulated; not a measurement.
{"formula": "NpCoBeP2", "space_group": "I-4m2", "property": "electric field gradients and quadrupole couplings", "method": {"name": "r²SCAN", "program": "dft", "known_error": "In our tests on 74 crystals, none a known magnet or with a U, 83 quadrupole couplings lay typically 10% from the measured ones, but small ones can be far off, and in four salts with nearly degenerate d orbitals Fe's Mössbauer splittings were mostly 1.6 to 3 times too large."}, "notes": ["The gradients are for atoms at rest. Vzz is the tensor's principal value of largest size. A coupling is the size of eQVzz/h, for the isotope's tabulated quadrupole moment Q (Stone, IAEA, INDC(NDS)-0833, 2021).", "Spin–orbit coupling is left out, which can move the gradients at and beside Np. In our tests it moved some heavy elements' by next to nothing, and Bi's in Bi₂Se₃ by over half.", "The remaining notes are on the crystal's structure and ground state.", "r²SCAN puts the magnetic metals Cr, Fe and Co too low in energy beside many of their compounds, so one that has been made can seem unstable, most of all where that element is among its competing phases.", "A partly filled 5f shell has several states in r²SCAN, and a calculation can end in one that is up to 0.1 eV per atom above the lowest, with another gap and another ranking of the magnetic orders. In our tests, r²SCAN's volumes for metals with moments on uranium, plutonium or americium ran from 6% too small to 15% too large.", "The ground state's moments on neptunium are the spins alone, without the orbital moments that spin–orbit coupling brings. The real moments on neptunium, and their order, may be quite different, and in many such metals they vanish.", "DFT can miss strong correlation in the 5f bands of neptunium, so the real states at the Fermi level may be quite different.", "r²SCAN can give a metal moments that are too large, or that the real one lacks, and can choose the wrong order."], "caution": "Some of these results are doubtful; see the notes after them.", "structure": {"cell": {"a": 3.638, "c": 10.728}, "sites": [["Np", "2a", 0, 0, 0], ["Co", "2c", 0, 0.5, 0.25], ["Be", "2d", 0, 0.5, 0.75], ["P", "4e", 0, 0, 0.3656]], "relaxed_in": "r²SCAN", "starting_structure": "a calculated one from the Alexandria database"}, "values": {"sites": {"Np": {"Vzz_1e21_V_per_m2": null}, "Co": {"Vzz_1e21_V_per_m2": 1.99, "asymmetry": 0.26, "Vzz_axis": "along c", "isotope": "59Co", "quadrupole_coupling_size_MHz": 20.3, "highest_NQR_line_MHz": 4.31}, "Be": {"Vzz_1e21_V_per_m2": 0.11, "asymmetry": 0.34, "isotope": "9Be", "quadrupole_coupling_size_MHz": 0.141, "highest_NQR_line_MHz": 0.072}, "P": {"Vzz_1e21_V_per_m2": 3.08, "asymmetry": 0.65}}}, "ground_state": {"method": "r²SCAN", "program": "dft", "energy_above_hull_meV_per_atom": 65, "magnetic_order": "ferromagnetic", "kind_of_order_is_decided_in_this_method": false}, "notes_on_the_results": {"notes": ["In 10²¹ V/m², Vzz comes out as +9.32 (asymmetry 0.60) at Np. That isn't given as a value, since the f shell may be partly filled, and this calculation can't be relied on for which of its orbitals are filled.", "By Löwdin's projections, Co's d orbitals hold 8.01 electrons, and dxy + dx²−y² − (dxz + dyz)/2 − dz² is +0.08, with z along the axis of Vzz. These counts move charge from anions to cations, so they compare only between sites with like neighbours, and to about 0.03 electron. A positive imbalance makes Vzz more positive, but uneven p orbitals, which aren't counted, often outweigh it.", "At Be and P, a coarser mesh of k-points may change the gradient by up to a quarter, or by 0.04 × 10²¹ V/m² where it is small.", "The gradients are those of the magnetic state, whose order, uneven filling of the orbitals or slight distortion can give a site a gradient or an asymmetry that the structure's symmetry forbids. Where it makes a site's atoms differ, the largest is given. Vzz runs from +2.94 to +3.08 at P. An NQR line leaves out the hyperfine field of that order, which would split it.", "The remaining notes are on the crystal's structure and ground state.", "The magnetic order is undecided, since an order that lay near or below parallel spins in rougher runs has no final run on this structure.", "A distortion to a lower symmetry strains the crystal by up to 0.5%, which is averaged out in the structure that is given.", "Spin–orbit coupling takes the ground state's density of states at the Fermi level from 0.50 to 0.64 per eV per atom."]}, "run_times": {"this_property": ["r²SCAN single point with electric field gradients, 2 runs (10 atoms, spin-polarised): 4.6 min (1,470 k-points) and 8.3 min (3,159 k-points) on 16 vCPUs (Intel Xeon).", "r²SCAN single point (10 atoms, 756 k-points, spin-polarised): 3.0 min on 16 vCPUs (Intel Xeon).", "Together these used 4.2 vCPU-hours."]}}